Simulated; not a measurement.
{"formula": "RbLa2CuSe3S", "space_group": "Cmcm", "property": "Bader charges", "method": {"name": "r²SCAN+rVV10, with Bader's analysis of the density", "program": "our DFT code", "known_error": "In our tests on over 100 crystals, our DFT code's and VASP's mean charges of an element differed by 0.01 e in the median, and by about 0.3 e at most, in perchlorates, where our DFT code's match a calculation with all the electrons."}, "notes": ["Sites are numbered by element in the order of the structure's list, and are given only where an element's atoms differ by 0.05 e or more.", "A Bader charge is not an oxidation state: in a salt it's usually smaller, and in an alloy it also counts how the atoms share the space.", "Our own script averages the atoms' charges, and gives any maximum of the density on a bond between two like atoms of a non-metal or metalloid to those atoms.", "The remaining notes are on the crystal's structure and ground state.", "r²SCAN+rVV10 puts Cu's and Ag's filled d levels too high, so such a compound's gap is typically 0.6 to 1.1 eV too narrow, and can close."], "values": {"mean_charges_e": {"Rb": 0.81, "La": 1.83, "Cu": 0.39, "Se": -1.23, "S": -1.18}, "charges_of_unlike_sites_e": {"Se1": -1.32, "Se2": -1.18}, "mean_basin_volumes_Å3": {"Rb": 27.6, "La": 21.7, "Cu": 15.2, "Se": 36.6, "S": 30.1}}, "structure": {"cell": {"a": 4.246, "b": 14.645, "c": 14.548}, "sites": [["Rb", "4c", 0, 0.0968, 0.25], ["La", "8f", 0, 0.3645, 0.0651], ["Cu", "4c", 0, 0.8381, 0.25], ["Se", "4a", 0, 0, 0], ["Se", "8f", 0, 0.2664, 0.6173], ["S", "4c", 0, 0.4194, 0.25]], "relaxed_in": "r²SCAN+rVV10", "starting_structure": "a calculated one from the Open Quantum Materials Database"}, "ground_state": {"method": "r²SCAN+rVV10", "program": "our DFT code", "energy_above_hull_meV_per_atom": 19, "magnetic_order": "none"}, "run_times": {"this_property": ["Our DFT code, r²SCAN+rVV10 single point with Bader charges (16 atoms, 80 k-points): 2.0 min on 4 vCPUs (Intel Xeon)."]}}